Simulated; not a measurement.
{"title": "The residual resistivity of NiSi2 (fluorite) with Ni on sites of Si, 2.9 for each 100 of all its sites, which is 4% of its Si sites", "composition, at.%": {"Ni": 36.2, "Si": 63.8}, "the perfect crystal": "NiSi2 (fluorite), Fm-3m (225)", "series": ["The residual resistivity of NiSi2 (fluorite) with Ni on sites of Si", "The residual resistivity of NiSi2 (fluorite) with defects, about 3 for each 100 of all the crystal's sites", "The residual resistivity of silicides with the other element on sites of Si, about 3 for each 100 of all the crystal's sites"], "method": "The Kubo–Greenwood formula, summed by our own script on the levels and velocities of plane-wave PAW DFT in VASP 6.6.1, in r²SCAN, PBEsol and LDA, all on structures that PBEsol relaxed at 400 eV on 2×2×2 k-points. Each method has one self-consistent run on each cell, on 8 other inequivalent k-points, at 400 eV, with a Gaussian smearing of 0.1 eV and the PBE PAW datasets Si and Ni. These cells have no spin, since PBEsol, begun with parallel moments, had kept none over 0.15 μB by the end of its relaxation, though its iterations can lose weak ones. A periodic cell conducts perfectly by itself, so each one's conductivity, as a mean over directions, was summed with an added scattering rate η of 0.1 to 0.5 eV (a Lorentzian's half width), and fitted to 1/(ρ + aη) + cη. The result is the cells' mean ρ, and the extrapolation is our own. The atoms are at rest, so it leaves out phonons, as well as grain boundaries, surfaces, spin–orbit coupling and localisation beyond the cell.", "structures found by": "Three supercells of different shapes each had 69 Ni and 138 Si sites. In each, 6 random Si atoms were replaced by Ni. Each cell was shaken and relaxed on the learned potential PET-MAD, and PBEsol then relaxed its atoms and its cell. The disorder is frozen in, and wasn't annealed. We didn't calculate whether the crystal would hold so much, or would hold it in this form, so a real film may instead have other defects, clusters or a second phase.", "our tests": "We compared about 680 of our results with about 3 defects for each 100 sites, in PBEsol, with the dilute limit by another method and program, which they needn't match exactly. In hosts with ample carriers, about 530 defects with no spin gave a median of 0.99 times that limit, with four fifths between 0.78 and 1.22 times, and all between 0.3 and 2.5. Another 70 weak scatterers, whose limit is under 5 µΩ·cm, gave 0.8 to 2.3 times, and 34 that were run with spin 0.2 to 1.9. In semimetals and other hosts with few carriers, 46 gave 0.1 to 3.3 times. That leaves out the cases that we call unresolved and ten whose guests lay in another place, and no larger amount was compared. The functionals share these errors, so their spread is no bound on them.", "lab check": "This method narrowly passed its lab check on crystals. r²SCAN (or PBEsol, for three with moments) was off by a factor of 1.32 on average, where our limit for passing is 1.35, against the measured residual resistivities of 21 crystals with 2 to 26% of vacancies or solutes. It gave 0.6 to 1.3 times the measured value, but 3.5 times for one nitride whose perfect crystal is unstable. It put in the right order all ten pairs that differ only in amount, and whose measured values differ by over 20%. None had interstitials or exchanged atoms, and none was of NiAl, TiN, Ru, Mo, Rh or Ir.", "results": {"r²SCAN": {"the residual resistivity, in µΩ·cm": 31.8, "the same from each cell alone, µΩ·cm": [39.8, 29.6, 25.9], "the same from η of 0.2 to 0.6 eV, µΩ·cm": 37.4, "the same for the perfect crystal, which should give zero, µΩ·cm": 1.5, "states at the Fermi level, per eV and atom": 0.22, "the perfect crystal's states there": 0.26}, "PBEsol": {"the residual resistivity, in µΩ·cm": 33.1, "the same from each cell alone, µΩ·cm": [38.8, 35.0, 25.4], "the same from η of 0.2 to 0.6 eV, µΩ·cm": 38.2, "the same for the perfect crystal, which should give zero, µΩ·cm": 0.9, "states at the Fermi level, per eV and atom": 0.26, "the perfect crystal's states there": 0.31}, "LDA": {"the residual resistivity, in µΩ·cm": 34.1, "the same from each cell alone, µΩ·cm": [39.5, 37.2, 25.6], "the same from η of 0.2 to 0.6 eV, µΩ·cm": 39.0, "the same for the perfect crystal, which should give zero, µΩ·cm": 0.8, "states at the Fermi level, per eV and atom": 0.27, "the perfect crystal's states there": 0.31}}, "the methods' range, as % of their mean": 7, "the resistivity over the number of defects for each 100 of all the sites, µΩ·cm": {"r²SCAN": 11, "PBEsol": 11, "LDA": 12}, "each element's rough share of the states at the Fermi level within the atoms' spheres, in r²SCAN, %": {"Ni": 71, "Si": 29}, "the relaxed cells, in PBEsol": {"density, g/cm³": 5.05, "the perfect crystal's density, g/cm³": 4.87, "swelling over the perfect crystal with as many sites, % by volume (unsure by 0.5 points or more)": -1.4, "the largest principal strain of any cell against the perfect crystal, at equal volumes, % (unsure by up to 2 points)": 0.5, "rms move of the atoms from their sites, Å": 0.1, "shortest and typical distance from an atom of the first element to the nearest of the second, Å": {"Ni–Ni": [2.44, 3.67], "Ni–Si": [2.21, 2.3], "Si–Si": [2.59, 2.65]}}, "the first cell": {"vectors, Å": [[5.34, -7.993, 8.041], [-10.767, -8.071, -2.699], [8.047, -8.036, -10.788]], "atoms, Å": [["Si", 4.01, -12.06, -6.75], ["Si", 4.0, -12.23, -9.45], ["Si", 6.72, -9.35, -6.78], ["Si", 6.69, -9.39, -9.44], ["Si", -1.21, -14.74, -9.45], ["Si", 1.3, -17.46, -6.75], ["Si", 4.01, -14.72, -4.13], ["Si", 3.99, -14.72, -6.92], ["Si", 6.68, -12.03, -4.08], ["Si", 6.74, -12.03, -6.72], ["Si", -1.39, -17.43, -6.8], ["Si", -1.39, -17.46, -9.44], ["Si", 1.29, -14.72, -6.89], ["Si", 3.98, -17.4, -4.1], ["Si", 6.66, -14.73, -1.38], ["Si", 6.68, -14.73, -4.09], ["Si", 9.39, -12.02, -3.9], ["Si", 1.32, -17.39, -4.09], ["Si", 6.69, -17.45, -1.42], ["Si", 4.02, -6.69, -6.76], ["Si", 9.36, -14.51, -1.4], ["Si", 1.29, -20.05, -1.37], ["Si", 1.14, -20.07, -4.07], ["Si", 3.98, -17.4, -1.42], ["Si", -1.39, -12.05, -9.44], ["Si", 1.34, -9.44, -6.75], ["Si", -1.4, -14.74, -6.76], ["Si", 1.32, -12.08, -3.92], ["Si", 1.31, -12.05, -6.72], ["Si", 4.05, -9.33, -4.1], ["Si", 4.0, -9.38, -6.8], ["Si", -4.07, -14.73, -6.79], ["Si", -4.07, -14.74, -9.45], ["Si", -1.41, -12.02, -6.68], ["Si", 1.3, -14.75, -4.15], ["Si", 3.89, -12.05, -1.39], ["Si", 4.02, -12.05, -4.11], ["Si", 6.65, -9.36, -1.39], ["Si", 6.66, -9.29, -4.11], ["Si", -1.43, -14.84, -4.13], ["Si", 1.33, -17.28, -1.37], ["Si", 4.01, -14.76, 1.31], ["Si", 4.04, -14.74, -1.42], ["Si", 6.61, -12.04, 1.32], ["Si", 6.79, -12.02, -1.4], ["Si", -1.38, -17.38, -1.37], ["Si", -1.4, -17.58, -4.09], ["Si", 1.3, -14.58, -1.41], ["Si", 6.61, -14.73, 1.32], ["Si", -6.76, -12.07, -6.77], ["Si", 9.35, -11.99, 1.11], ["Si", -4.06, -9.33, -6.73], ["Si", -4.09, -12.05, -6.78], ["Si", -1.36, -9.4, -4.03], ["Si", -1.36, -9.39, -6.72], ["Si", 1.33, -6.72, -4.06], ["Si", -1.39, -12.09, -4.08], ["Si", 1.33, -9.57, -1.36], ["Si", 1.34, -9.37, -4.06], ["Si", 3.99, -6.69, -1.35], ["Si", 3.99, -6.67, -4.09], ["Si", -4.07, -12.07, -4.05], ["Si", -1.41, -14.74, -1.4], ["Si", 4.02, -9.36, 1.33], ["Si", 4.02, -9.35, -1.39], ["Si", -4.04, -14.73, -1.37], ["Si", -4.08, -14.74, -4.06], ["Si", -1.2, -12.1, -1.36], ["Si", 1.31, -14.59, 1.3], ["Si", 3.95, -12.03, 4.02], ["Si", 3.83, -12.02, 1.31], ["Si", 6.69, -9.34, 4.01], ["Si", 6.65, -9.36, 1.29], ["Si", -1.39, -14.71, 1.34], ["Si", 1.31, -4.02, -4.07], ["Si", -6.74, -9.36, -4.03], ["Si", -1.4, -17.37, 1.28], ["Si", -4.05, -6.73, -3.98], ["Si", -4.06, -9.38, -4.03], ["Si", -1.35, -6.71, -1.39], ["Si", -1.38, -6.71, -4.03], ["Si", 1.33, -4.06, -1.35], ["Si", -4.03, -12.04, -1.35], ["Si", -1.39, -9.33, 1.3], ["Si", -1.35, -9.41, -1.4], ["Si", 1.29, -6.74, 1.32], ["Si", 1.31, -6.74, -1.35], ["Si", -6.74, -12.06, -1.35], ["Si", -6.75, -12.08, -4.09], ["Si", -4.04, -9.41, -1.37], ["Si", -1.26, -12.02, 1.49], ["Si", 1.34, -9.3, 4.0], ["Si", 1.31, -9.51, 1.32], ["Si", 4.04, -6.63, 4.02], ["Si", 3.98, -6.69, 1.32], ["Si", -4.02, -12.0, 1.29], ["Si", -1.42, -14.61, 4.09], ["Si", -4.04, -3.99, -1.4], ["Si", 1.16, -12.0, 3.87], ["Si", 3.98, -9.36, 6.69], ["Si", 4.04, -9.31, 4.03], ["Si", -4.08, -14.74, 4.02], ["Si", -4.03, -14.69, 1.3], ["Si", -9.42, -9.42, -4.05], ["Si", -6.76, -6.74, -1.17], ["Si", -6.77, -9.4, -1.37], ["Si", -4.09, -6.68, -1.23], ["Si", 6.7, -12.07, -9.43], ["Si", -1.38, -4.04, -1.36], ["Si", -9.45, -9.47, -1.4], ["Si", -4.09, -9.16, 1.28], ["Si", 6.71, -14.76, -6.75], ["Si", -1.54, -6.71, 1.32], ["Si", 9.39, -12.05, -6.72], ["Si", 1.32, -4.04, 1.33], ["Si", 1.31, -17.29, -9.46], ["Si", -3.9, -12.02, 4.0], ["Si", 6.69, -17.39, -4.08], ["Si", -1.39, -9.49, 3.98], ["Si", 9.4, -14.71, -4.05], ["Si", 1.3, -6.69, 4.01], ["Si", 1.37, -20.1, -6.78], ["Si", -6.73, -12.02, 1.32], ["Si", 3.98, -17.44, -6.75], ["Si", 6.65, -20.03, -4.32], ["Si", 4.01, -9.41, -9.43], ["Si", 9.4, -17.34, -4.06], ["Si", 12.07, -14.7, -1.39], ["Si", 12.12, -14.69, -4.13], ["Si", 3.94, -20.11, -4.05], ["Si", -1.45, -14.8, -12.1], ["Si", 1.3, -12.22, -9.45], ["Ni", -0.15, -16.22, -10.87], ["Ni", 1.24, -14.72, -9.47], ["Ni", 2.62, -13.25, -10.95], ["Ni", 5.36, -10.74, -10.77], ["Ni", -0.04, -18.79, -8.1], ["Ni", 2.62, -16.17, -7.99], ["Ni", 5.45, -13.32, -8.0], ["Ni", 8.05, -10.72, -8.1], ["Ni", 2.64, -18.79, -5.39], ["Ni", 5.34, -16.08, -5.45], ["Ni", 9.38, -12.01, -1.38], ["Ni", 8.07, -13.38, -5.37], ["Ni", 5.32, -18.74, -2.77], ["Ni", 8.03, -16.02, -2.71], ["Ni", 10.84, -13.44, -2.81], ["Ni", -2.74, -13.42, -10.74], ["Ni", -2.71, -16.06, -8.14], ["Ni", -0.14, -13.29, -7.99], ["Ni", 2.67, -10.78, -8.12], ["Ni", 5.35, -8.02, -8.11], ["Ni", -0.06, -16.12, -5.46], ["Ni", 2.66, -13.4, -5.44], ["Ni", 5.36, -10.67, -5.45], ["Ni", 0.05, -18.62, -2.64], ["Ni", 2.67, -16.02, -2.76], ["Ni", 5.36, -13.37, -2.75], ["Ni", 7.92, -10.59, -2.82], ["Ni", 5.34, -16.13, -0.05], ["Ni", 7.9, -13.43, 0.04], ["Ni", -5.44, -13.4, -8.12], ["Ni", -2.72, -10.69, -8.07], ["Ni", -2.78, -13.41, -5.42], ["Ni", -0.01, -10.71, -5.35], ["Ni", 2.68, -8.04, -5.44], ["Ni", -2.76, -16.13, -2.74], ["Ni", 1.35, -12.04, 1.37], ["Ni", -0.14, -13.53, -2.86], ["Ni", 1.31, -12.07, -1.47], ["Ni", 2.78, -10.63, -2.82], ["Ni", 5.35, -7.96, -2.73], ["Ni", -0.05, -16.0, -0.03], ["Ni", 2.78, -13.51, -0.05], ["Ni", 5.31, -10.72, -0.05], ["Ni", 5.29, -13.37, 2.67], ["Ni", 8.01, -10.68, 2.63], ["Ni", -5.41, -10.71, -5.41], ["Ni", -2.7, -8.06, -5.37], ["Ni", -5.42, -13.41, -2.7], ["Ni", -2.71, -10.76, -2.73], ["Ni", 0.01, -8.06, -2.72], ["Ni", 2.66, -5.37, -2.71], ["Ni", -2.68, -13.37, -0.04], ["Ni", -0.13, -10.66, 0.0], ["Ni", 2.66, -8.07, -0.02], ["Ni", -2.75, -16.06, 2.66], ["Ni", -0.06, -13.53, 2.71], ["Ni", 2.74, -10.6, 2.76], ["Ni", 5.38, -7.98, 2.67], ["Ni", -1.44, -11.99, 4.05], ["Ni", 5.35, -10.69, 5.36], ["Ni", -8.08, -10.79, -2.74], ["Ni", 4.02, -14.71, -9.46], ["Ni", -5.41, -8.06, -2.65], ["Ni", -2.72, -5.36, -2.7], ["Ni", -5.42, -10.69, -0.03], ["Ni", -2.65, -8.08, -0.16], ["Ni", -0.03, -5.38, -0.01], ["Ni", -5.34, -13.36, 2.63], ["Ni", -2.81, -10.59, 2.54], ["Ni", -0.05, -8.03, 2.65], ["Ni", 2.67, -5.34, 2.68], ["Ni", -2.84, -13.49, 5.46], ["Ni", 0.08, -10.55, 5.38], ["Ni", 2.7, -7.97, 5.35], ["Ni", -0.02, -0.05, -0.02]]}, "run_times": ["relaxations with the learned potential PET-MAD, and not DFT, 4 runs (207 atoms): 30 to 50 s each on 4 vCPUs (AMD EPYC, Intel Xeon).", "PBEsol test for moments, in VASP, 4 runs (207 atoms): 1,670 to 2,326 s each on 32 vCPUs (AMD EPYC, Intel Xeon).", "PBEsol relaxation, in VASP, 4 runs (207 atoms): 783 to 2,024 s each on 32 vCPUs (AMD EPYC).", "r²SCAN single point with optical matrix elements, in VASP, 6 runs (207 atoms): 1,593 to 3,988 s each on 32 vCPUs (AMD EPYC, Intel Xeon).", "PBEsol single point with optical matrix elements, in VASP, 6 runs (207 atoms): 1,306 to 2,848 s each on 32 vCPUs (AMD EPYC, Intel Xeon).", "LDA single point with optical matrix elements, in VASP, 6 runs (207 atoms): 1,118 to 2,754 s each on 32 vCPUs (AMD EPYC)."]}